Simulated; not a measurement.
{"formula": "NaBa2PuO6", "space_group": "Fm-3m", "property": "altermagnetism and spin splitting", "method": {"name": "r²SCAN+U (U = 1 eV on Pu)", "program": "dft", "known_error": "Its classing of a given order agreed with a second analysis for all 137 antiferromagnets in our tests, so it is as sure as the calculated order and structure."}, "notes": ["These values belong to the calculated collinear order, which may well not be the real one, and another order would have others.", "The values leave out spin–orbit coupling.", "The remaining notes are on the crystal's structure and ground state.", "The moments on plutonium are the spins alone, without the orbital moment, which opposes the spin and is usually as large or larger. The real moments on plutonium, and their order, may be quite different, or they may vanish.", "With spin–orbit coupling a gap in r²SCAN+U is usually too narrow, so it needn't be nearer the real one than the gap without.", "r²SCAN+U can choose the wrong magnetic order, or give one to a crystal that really has none."], "structure": {"cell": {"a": 8.522}, "sites": [["Na", "4a", 0, 0, 0], ["Ba", "8c", 0.25, 0.25, 0.25], ["Pu", "4b", 0.5, 0.5, 0.5], ["O", "24e", 0.2663, 0, 0]], "relaxed_in": "r²SCAN+U (U = 1 eV on Pu)", "starting_structure": "a guess, made by putting other elements into another crystal's structure, and relaxing or resizing it with learned potentials"}, "values": {"is_altermagnet": false, "largest_spin_moment_within_a_sphere_μB": 1.22}, "ground_state": {"method": "r²SCAN+U", "program": "dft", "energy_above_hull_meV_per_atom": 12, "magnetic_order": "antiferromagnetic"}, "notes_on_the_results": {"notes": ["In the calculated order, spins are opposed in 2/3 of the Pu–Pu pairs at 6.03 Å and in none at 8.52 Å. The real crystal's pattern can be another.", "It isn't an altermagnet, since a translation takes one spin's atoms to the other's, which makes the two spins' bands the same at every k-point. None of the orders that were searched is one.", "The remaining notes are on the crystal's structure and ground state.", "The crystal lies 12 meV per atom above another structure of this formula, one from Alexandria in space group P2_1/c."]}}